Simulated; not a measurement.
{"formula": "Rb2MnBrCl5", "space_group": "I4mm", "property": "Bader charges", "method": {"name": "r²SCAN+U+rVV10 (U = 1.7 eV on Mn), with Bader's analysis of the density", "program": "our DFT code", "known_error": "In our tests on over 100 crystals, our DFT code's and VASP's mean charges of an element differed by 0.01 e in the median, and by about 0.3 e at most, in perchlorates, where our DFT code's match a calculation with all the electrons."}, "notes": ["A Bader charge is not an oxidation state: in a salt it's usually smaller, and in an alloy it also counts how the atoms share the space.", "Our own script averages the atoms' charges, and gives any maximum of the density on a bond between two like atoms of a non-metal or metalloid to those atoms.", "The remaining notes are on the crystal's structure and ground state.", "In our tests on five chlorides and bromides, the gap in r²SCAN with a U was up to 1.5 eV too narrow.", "r²SCAN+U+rVV10 can choose the wrong magnetic order, or give one to a crystal that really has none."], "values": {"mean_charges_e": {"Rb": 0.87, "Mn": 1.62, "Br": -0.47, "Cl": -0.58}, "mean_basin_volumes_Å3": {"Rb": 26.2, "Mn": 8.5, "Br": 32.7, "Cl": 29.2}}, "structure": {"cell": {"a": 7.002, "c": 9.784}, "sites": [["Rb", "4b", 0, 0.5, 0], ["Mn", "2a", 0, 0, 0.2479], ["Br", "2a", 0, 0, 0.4996], ["Cl", "2a", 0, 0, 0.0123], ["Cl", "8c", 0.2316, 0.2316, 0.2504]], "relaxed_in": "r²SCAN+U+rVV10 (U = 1.7 eV on Mn)", "starting_structure": "a calculated one from the Alexandria database"}, "ground_state": {"method": "r²SCAN+U+rVV10", "program": "our DFT code", "energy_above_hull_meV_per_atom": 21, "magnetic_order": "antiferromagnetic"}, "run_times": {"this_property": ["Our DFT code, r²SCAN+U+rVV10 single point with Bader charges (18 atoms, 96 k-points, spin-polarised): 38 s on 16 vCPUs (Intel Xeon)."]}}